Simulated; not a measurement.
{"formula": "VWF6", "space_group": "R-3", "property": "Bader charges", "method": {"name": "r²SCAN+U (U = 1 eV on V and 3 eV on W), with Bader's analysis of the density", "program": "our DFT code", "known_error": "In our tests on over 100 crystals, our DFT code's and VASP's mean charges of an element differed by 0.01 e in the median, and by about 0.3 e at most, in perchlorates, where our DFT code's match a calculation with all the electrons."}, "notes": ["A Bader charge is not an oxidation state: in a salt it's usually smaller, and in an alloy it also counts how the atoms share the space.", "Our own script averages the atoms' charges, and gives any maximum of the density on a bond between two like atoms of a non-metal or metalloid to those atoms.", "The values leave out spin–orbit coupling.", "The remaining notes are on the crystal's structure and ground state.", "The gap in r²SCAN+U may be too narrow, but a U on Mo or W can also open a gap in a crystal that is really a metal.", "The magnetic orders were compared without spin–orbit coupling, which is strong on W, and can change which is lowest.", "r²SCAN+U can choose the wrong magnetic order, or give one to a crystal that really has none."], "values": {"mean_charges_e": {"V": 1.74, "W": 2.71, "F": -0.74}, "mean_basin_volumes_Å3": {"V": 9.9, "W": 11.5, "F": 14.6}}, "structure": {"cell": {"a": 5.119, "c": 14.388}, "sites": [["V", "3a", 0, 0, 0], ["W", "3b", 0, 0, 0.5], ["F", "18f", 0.0104, 0.3726, 0.2502]], "relaxed_in": "r²SCAN+U (U = 1 eV on V and 3 eV on W)", "starting_structure": "a calculated one from the Alexandria database"}, "ground_state": {"method": "r²SCAN+U", "program": "our DFT code", "energy_above_hull_meV_per_atom": 13, "magnetic_order": "ferromagnetic"}, "run_times": {"this_property": ["Our DFT code, r²SCAN+U single point with Bader charges (8 atoms, 8×8×8 k-mesh, spin-polarised): 16 s on 16 vCPUs (AMD EPYC)."]}}